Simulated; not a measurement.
{"series": "infrared bands: on several surfaces: first MoCl₅ binds at X–H and loses Cl as HCl; and in this step H₂O replaces the grafted group's Cl with OH, releasing HCl", "what_changes": "the surface", "about": "These values are gathered from the members' own records, and the series may have further members that aren't given here. A pair of members is compared in the methods that have both. The methods disagree on it if two put it in opposite orders, each by more than any stated margin, and it's otherwise too close to tell if one is within that margin. Signs are counted likewise. A percentage is null where the mean size is within the margin. Agreement between methods doesn't show that they're right.", "quantities": [{"quantity": "the harmonic wavenumber of the highest heavy-atom stretch of Hal on M, after the step, in cm⁻¹", "methods_and_checks": ["Plane-wave PAW DFT on slabs in VASP 6.6.1, with each method's force constants at its own minimum, for the atoms around the named group alone. In the quantity's name, M stands for an added group's central atom, A for one of the face's own atoms other than C, N, O or a chalcogen, and Hal for a halogen. A mean is over r²SCAN+rVV10's modes of that motion, by our code's assignment, whatever their phase or intensity, so neither it nor a highest mode need be where a member's band peaks. The other methods' modes are matched to those. Anharmonicity, which these values lack, lowers a stretch of H by about 4%, or more if it's hydrogen-bonded. Against 27 measured bands of groups on oxides and nitrides, mostly as powders or films, r²SCAN+rVV10's wavenumbers (with anharmonicity for stretches of H, and otherwise harmonic) are a median 1.5% off, or 27 cm⁻¹, with 11 too high. 25 are within 6%, and the worst is 9% off. Of 24 differences of 20 cm⁻¹ or more between like bands, 19 have the right sign, and their median error is 60%. 2 more measured bands couldn't be matched with a calculated one. 1 hadn't finished, and couldn't turn the verdict. That missed our marks, which were a median of 2.5%, nine in ten within 6%, four signs in five, and differences to 50%."], "members": [{"member": "hydroxylated α-Al₂O₃(0001), with 15.3 bridging OH per nm²", "note": "Here it's the highest heavy-atom stretch of Cl on Mo.", "r²SCAN+rVV10": 385.0, "rev-vdW-DF2": 376.0, "PBEsol": 388.0}, {"member": "α-cristobalite SiO₂(101) with 4.9 single silanols per nm²", "note": "Here it's the highest heavy-atom stretch of Cl on Mo.", "r²SCAN+rVV10": 415.0, "rev-vdW-DF2": 404.0, "PBEsol": 422.0}], "agreement": {"margin": 10.0, "all methods": {"on_each_member's_sign": {"agree": 2, "disagree": 0}, "on_each_pair's_order": {"agree": 1, "disagree": 0}}, "rev-vdW-DF2 against r²SCAN+rVV10": {"on_each_member's_sign": {"agree": 2, "disagree": 0}, "on_each_pair's_order": {"agree": 1, "disagree": 0}, "mean_difference": -10.0, "mean_absolute_difference_as_percent_of_the_mean_size": 2.5, "mean_absolute_difference_in_changes_between_members_as_percent_of_their_mean_size": 6.7}, "PBEsol against r²SCAN+rVV10": {"on_each_member's_sign": {"agree": 2, "disagree": 0}, "on_each_pair's_order": {"agree": 1, "disagree": 0}, "mean_difference": 5.0, "mean_absolute_difference_as_percent_of_the_mean_size": 1.2, "mean_absolute_difference_in_changes_between_members_as_percent_of_their_mean_size": 13.3}}}, {"quantity": "the harmonic wavenumber of the highest heavy-atom stretch of OH on M, after the step, in cm⁻¹", "methods_and_checks": ["Plane-wave PAW DFT on slabs in VASP 6.6.1, with each method's force constants at its own minimum, for the atoms around the named group alone. In the quantity's name, M stands for an added group's central atom, A for one of the face's own atoms other than C, N, O or a chalcogen, and Hal for a halogen. A mean is over r²SCAN+rVV10's modes of that motion, by our code's assignment, whatever their phase or intensity, so neither it nor a highest mode need be where a member's band peaks. The other methods' modes are matched to those. Anharmonicity, which these values lack, lowers a stretch of H by about 4%, or more if it's hydrogen-bonded. Against 27 measured bands of groups on oxides and nitrides, mostly as powders or films, r²SCAN+rVV10's wavenumbers (with anharmonicity for stretches of H, and otherwise harmonic) are a median 1.5% off, or 27 cm⁻¹, with 11 too high. 25 are within 6%, and the worst is 9% off. Of 24 differences of 20 cm⁻¹ or more between like bands, 19 have the right sign, and their median error is 60%. 2 more measured bands couldn't be matched with a calculated one. 1 hadn't finished, and couldn't turn the verdict. That missed our marks, which were a median of 2.5%, nine in ten within 6%, four signs in five, and differences to 50%."], "members": [{"member": "hydroxylated α-Al₂O₃(0001), with 15.3 bridging OH per nm²", "note": "Here it's the highest heavy-atom stretch of OH on Mo.", "r²SCAN+rVV10": 636.0, "rev-vdW-DF2": 615.0, "PBEsol": 629.0}, {"member": "α-cristobalite SiO₂(101) with 4.9 single silanols per nm²", "note": "Here it's the highest heavy-atom stretch of OH on Mo.", "r²SCAN+rVV10": 726.0, "rev-vdW-DF2": 701.0, "PBEsol": 729.0}], "agreement": {"margin": 10.0, "all methods": {"on_each_member's_sign": {"agree": 2, "disagree": 0}, "on_each_pair's_order": {"agree": 1, "disagree": 0}}, "rev-vdW-DF2 against r²SCAN+rVV10": {"on_each_member's_sign": {"agree": 2, "disagree": 0}, "on_each_pair's_order": {"agree": 1, "disagree": 0}, "mean_difference": -23.0, "mean_absolute_difference_as_percent_of_the_mean_size": 3.4, "mean_absolute_difference_in_changes_between_members_as_percent_of_their_mean_size": 4.4}, "PBEsol against r²SCAN+rVV10": {"on_each_member's_sign": {"agree": 2, "disagree": 0}, "on_each_pair's_order": {"agree": 1, "disagree": 0}, "mean_difference": -2.0, "mean_absolute_difference_as_percent_of_the_mean_size": 0.7, "mean_absolute_difference_in_changes_between_members_as_percent_of_their_mean_size": 11.1}}}]}